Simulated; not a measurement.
{"formula": "Sr2Ag3ZnGe4", "space_group": "P-4m2", "property": "relaxed structure and formation energy", "method": {"name": "r²SCAN", "program": "dft", "known_error": "On alloys and other crystals with few anions or none in our tests, it missed measured formation enthalpies by 0.05 eV per atom and volumes by 1.5% on average. Its competing phases and elements may have used any of our builds. Put on one zero, their energies agreed within 0.13 meV per atom in nine of ten, but about one magnetic run in fifty ended in another state."}, "notes": ["A learned potential took the relaxation's first steps, and DFT finished it. No distortion of lower symmetry was looked for, except any that an order of spins or orbitals brings, so the crystal may be unstable against one.", "The hull is built from a list of measured and predicted phases of these elements, in the same method. Most of those were relaxed by a learned potential and then loosely by DFT, which in a few left the potential's cell as it was.", "In our tests the cohesive energies of 22 transition metals missed by 0.4 eV per atom on average, and a compound carries its elements' errors in proportion.", "The states at the Fermi level are averaged over about 0.1 eV.", "A label such as Ag1 counts that element's sites, in the structure's order.", "The formation energy is relative to fcc Sr (ferromagnetic in r²SCAN, unlike the real metal; the moments lower that metal by about 8 meV per Sr atom), fcc Ag, hcp Zn and diamond Ge.", "Our list of phases has no other structure of this formula, so none was compared."], "structure": {"cell": {"a": 4.386, "c": 11.121}, "sites": [["Sr", "2g", 0, 0.5, 0.2458], ["Ag", "1a", 0, 0, 0], ["Ag", "2g", 0, 0.5, 0.637], ["Zn", "1b", 0.5, 0.5, 0], ["Ge", "1c", 0.5, 0.5, 0.5], ["Ge", "1d", 0, 0, 0.5], ["Ge", "2g", 0, 0.5, 0.8689]], "relaxed_in": "r²SCAN", "before_relaxation": {"source": "a calculated one from the Alexandria database", "space_group": "P-4m2", "cell": {"a": 4.436, "c": 11.193}, "sites": [["Sr", "2g", 0, 0.5, 0.2451], ["Ag", "1a", 0, 0, 0], ["Ag", "2g", 0, 0.5, 0.6371], ["Zn", "1b", 0.5, 0.5, 0], ["Ge", "1c", 0.5, 0.5, 0.5], ["Ge", "1d", 0, 0, 0.5], ["Ge", "2g", 0, 0.5, 0.8688]]}}, "values": {"formation_energy_eV_per_atom": -0.31, "energy_above_hull_meV_per_atom": 72, "cohesive_energy_eV_per_atom": 3.23, "band_gap_eV": 0.0, "states_at_fermi_level_per_eV_per_atom": 0.34, "unenhanced_sommerfeld_coefficient_mJ_per_K2_per_mol_of_atoms": 0.81, "density_g_per_cm3": 6.63, "volume_Å3_per_atom": 21.39, "magnetic_order": "none", "dimensions_of_bonding": 3, "is_polar": false, "nearest_neighbours_Å": {"Ag–Ge": 2.58, "Zn–Ge": 2.63, "Sr–Ge": 3.35}, "neighbours": {"Sr": "8 Ge (4 at 3.35 and 4 at 3.58 Å), 6 Ag (4 at 3.36 and 2 at 3.50 Å) and 2 Zn at 3.50 Å [1 more Ge at 4.19 Å]", "Ag1": "4 Ge at 2.63 Å, 4 Zn at 3.10 Å and 4 Sr at 3.50 Å", "Ag2": "5 Ge (1 at 2.58 and 4 at 2.67 Å) and 4 Sr at 3.36 Å", "Zn": "4 Ge at 2.63 Å, 4 Ag at 3.10 Å and 4 Sr at 3.50 Å", "Ge1 and Ge2": "4 Ag at 2.67 Å, 4 Ge at 3.10 Å and 4 Sr at 3.58 Å [distorted cuboctahedron]", "Ge3": "3 Ag (1 at 2.58 and 2 at 2.63 Å), 2 Zn at 2.63 Å and 4 Sr at 3.35 Å"}, "lowest_mixture_of_other_formulas": [{"formula": "SrAg2Ge2", "space_group": "I4/mmm", "share_of_atoms": 0.5, "formation_energy_eV_per_atom": -0.362, "structure_is_from": "the Materials Project"}, {"formula": "SrAgZnGe2", "space_group": "I-4m2", "share_of_atoms": 0.5, "formation_energy_eV_per_atom": -0.403, "structure_is_from": "Alexandria"}], "energy_above_that_mixture_meV_per_atom": 72}, "notes_on_the_results": {"notes": ["No lower state came from starting with parallel spins."]}, "run_times": {"relaxation_and_ground_state": ["The learned potential PET-MAD, first guess at the structure, which DFT may not use (10 atoms): 11 s on 4 vCPUs (AMD EPYC).", "r²SCAN single point, 5 runs (10 atoms): from 15 s (50 k-points, spin-polarised) to 29 s (384 k-points) on 4 vCPUs (AMD EPYC), summing to 1.8 min.", "r²SCAN relaxation, 2 runs (10 atoms, 5 steps): 16 s (196 k-points) and 18 s (384 k-points) on 16 vCPUs (AMD EPYC).", "r²SCAN single point with band energies (10 atoms, 200 k-points, bands at 121 k-points): 19 s on 16 vCPUs (AMD EPYC).", "Together these used 22 vCPU-minutes."]}}